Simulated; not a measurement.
{"formula": "CoPtGeAs", "space_group": "P3m1", "property": "electric field gradients and quadrupole couplings", "method": {"name": "r²SCAN", "program": "dft", "known_error": "In our tests on 74 crystals, none a known magnet or with a U, 83 quadrupole couplings lay typically 10% from the measured ones, but small ones can be far off, and in four salts with nearly degenerate d orbitals Fe's Mössbauer splittings were mostly 1.6 to 3 times too large."}, "notes": ["The gradients are for atoms at rest. Vzz is the tensor's principal value of largest size. A coupling is the size of eQVzz/h, for the isotope's tabulated quadrupole moment Q (Stone, IAEA, INDC(NDS)-0833, 2021).", "Spin–orbit coupling is left out, which can move the gradients at and beside Pt. In our tests it moved some heavy elements' by next to nothing, and Bi's in Bi₂Se₃ by over half.", "The gradients are those of the magnetic state, whose order, uneven filling of the orbitals or slight distortion can give a site a gradient or an asymmetry that the structure's symmetry forbids. Where it makes a site's atoms differ, the largest is given. An NQR line leaves out the hyperfine field of that order, which would split it.", "The remaining notes are on the crystal's structure and ground state.", "r²SCAN puts the magnetic metals Cr, Fe and Co too low in energy beside many of their compounds, so one that has been made can seem unstable, most of all where that element is among its competing phases."], "caution": "Some of these results are doubtful; see the notes after them.", "structure": {"cell": {"a": 3.683, "c": 5.186}, "sites": [["Co", "1a", 0, 0, 0], ["Pt", "1a", 0, 0, 0.499], ["Ge", "1b", "1/3", "2/3", 0.766], ["As", "1c", "2/3", "1/3", 0.1998]], "relaxed_in": "r²SCAN", "starting_structure": "a calculated one from the Alexandria database"}, "values": {"sites": {"Co": {"Vzz_1e21_V_per_m2": -0.16, "asymmetry": 0.5, "isotope": "59Co", "quadrupole_coupling_size_MHz": 1.59, "highest_NQR_line_MHz": 0.333}, "Pt": {"Vzz_1e21_V_per_m2": null}, "Ge": {"Vzz_1e21_V_per_m2": 4.76, "asymmetry": 0.02, "isotope": "73Ge", "quadrupole_coupling_size_MHz": 22.6, "highest_NQR_line_MHz": 3.76}, "As": {"Vzz_1e21_V_per_m2": 7.03, "asymmetry": 0.03, "Vzz_axis": "along c", "isotope": "75As", "quadrupole_coupling_size_MHz": 52.9, "highest_NQR_line_MHz": 26.5}}}, "ground_state": {"method": "r²SCAN", "program": "dft", "energy_above_hull_meV_per_atom": 125, "magnetic_order": "antiferromagnetic", "kind_of_order_is_decided_in_this_method": false}, "notes_on_the_results": {"notes": ["In 10²¹ V/m², Vzz comes out as −18.4 (asymmetry 0.00) at Pt. That isn't given as a value, since it's what is left of large parts that cancel, on which our codes have disagreed.", "By Löwdin's projections, As's p orbital along the axis of Vzz holds 1.13 electrons, and the two across it 1.20 each on average. These counts move charge from anions to cations, so they compare only between sites with like neighbours, and to about 0.03 electron. In our tests an imbalance of under 0.2 electron followed the gradient poorly.", "At Co and Ge, a coarser mesh of k-points may change the gradient by up to a quarter, or by 0.04 × 10²¹ V/m² where it is small.", "The remaining notes are on the crystal's structure and ground state.", "The magnetic order is undecided, since the lowest states are too close to rank with confidence. DFT often gives a metal weak moments that the real one lacks, so this one's may not be real.", "Spin–orbit coupling takes the ground state's largest spin moment from 0.18 to 0.12 μB."]}, "run_times": {"this_property": ["r²SCAN single point with electric field gradients, 2 runs (8 atoms, spin-polarised): 3.0 min (1,440 k-points) and 4.9 min (3,168 k-points) on 16 vCPUs (AMD EPYC).", "r²SCAN single point (8 atoms, 1,944 k-points, spin-polarised): 4.4 min on 16 vCPUs (AMD EPYC).", "Together these used 3.3 vCPU-hours."]}}